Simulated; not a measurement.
{"formula": "LaGeBO5", "space_group": "P3_1", "property": "point defect", "of": {"defect": "Cr on Ge's site"}, "method": {"name": "r²SCAN supercell at one k-point, searched from several starting structures in PBEsol, corrected for its size, and set against HSE06's band edges", "program": "VASP 6.6.1, with our DFT code for the band edges and the permittivity, and pydefect 0.10.1 for the correction", "known_error": "Twenty-nine levels of Ti to Cu, nearly all in tetrahedral semiconductors, were 0.2 eV from measured ones on average, but both in gaps of over 3.5 eV were 0.8 too high; formation energies were 0.5 eV off for Schottky and Frenkel pairs, nearly all in halides, and a like calculation of neutral oxygen vacancies was 0.8 eV off."}, "notes": ["Charges from +2 to −4 were calculated, in a supercell of 72 atoms whose images lie 9.8 Å apart. There, at one mean-value k-point, away from Γ, VASP relaxed 43 defect structures with PBEsol, and then, with r²SCAN, the best at each charge that the defect held. A relaxation stops, often at its first step in the second functional, once it is predicted to gain under 4 meV more in the first or 8 meV in the second, and that gain is counted. One that runs out of steps may have up to 50 meV left. The size correction (after Kumagai and Oba) uses a static permittivity of 11.3 to 11.8 by axis.", "Only the nearest neighbours are listed, so longer bonds may be left out.", "The remaining notes are on the crystal's structure and ground state.", "The gap in r²SCAN is typically 20 to 30% too narrow, by our tests."], "caution": "Some of these results are doubtful; see the notes after them.", "values": {"stable_charges": null, "transition_levels": null, "formation_energy_with_fermi_level_at_valence_band_top_eV": null, "formation_energy_with_fermi_level_in_mid_gap_eV": null}, "structure": {"cell": {"a": 7.016, "c": 6.866}, "sites": [["La", "3a", 0.0017, 0.412, 0], ["Ge", "3a", 0.4207, 0.006, 0.167], ["B", "3a", 0.0144, 0.8992, 0.9736], ["O", "3a", 0.0137, 0.0571, 0.11], ["O", "3a", 0.1394, 0.6126, 0.6728], ["O", "3a", 0.1549, 0.3479, 0.3452], ["O", "3a", 0.3266, 0.1419, 0.3257], ["O", "3a", 0.5478, 0.3897, 0.6564]], "relaxed_in": "r²SCAN", "starting_structure": "a measured one from the Crystallography Open Database"}, "ground_state": {"method": "r²SCAN", "program": "our DFT code", "energy_above_hull_meV_per_atom": 0, "magnetic_order": "none"}, "notes_on_the_results": {"notes": ["The band edges are HSE06's, by our DFT code, 6.1 eV apart. Aligned by the mean electrostatic potential, HSE06's valence-band top lies 0.84 eV below r²SCAN's, and its conduction-band bottom 0.37 eV above r²SCAN's, whose gap is 4.88 eV with the supercell's settings. Unless it is said below, a deep level stays put while those edges move, so its depth changes by that edge's shift.", "The defect's levels aren't settled, since at a charge of −4 the whole cell rearranged. Started from the same rearrangement, the perfect supercell gains nothing that matters in PBEsol, so the rearrangement is the defect's own, and reaches too far for this cell.", "The study goes on without counting those runs of the defect, so none of the numbers below is settled. As the Fermi level rises through the gap, the defect's charge goes from +2 to +1, then 0, then −1, then −3, then −4. (+2/+1) lies 1.30 eV above the valence-band top and 4.79 eV below the conduction-band bottom. (+1/0) lies 2.32 eV above the valence-band top and 3.77 eV below the conduction-band bottom. (0/−1) lies 3.85 eV above the valence-band top and 2.25 eV below the conduction-band bottom. (−1/−3) lies 4.41 eV above the valence-band top and 1.68 eV below the conduction-band bottom. It takes more than one electron at once (negative U), and there the charge −2 lies 0.23 eV higher. (−3/−4) lies 5.73 eV above the valence-band top and 0.36 eV below the conduction-band bottom.", "At a charge of +2, it has 4 O at 1.61 to 1.66 Å, where Ge had 4 O at 1.72 to 1.78 Å. At a charge of +1, with one unpaired electron and 86% of the atoms' spin on one Cr, it has 4 O at 1.65 to 1.75 Å, where Ge had 4 O at 1.72 to 1.78 Å. At a charge of 0, with two unpaired electrons and 95% of the atoms' spin on one Cr, it has 4 O at 1.72 to 1.80 Å, where Ge had 4 O at 1.72 to 1.78 Å. At a charge of −1, with three unpaired electrons and 95% of the atoms' spin on one Cr, it has 4 O at 1.82 to 1.90 Å, where Ge had 4 O at 1.72 to 1.78 Å. At a charge of −3, with three unpaired electrons and 95% of the atoms' spin on one Cr, it has 5 O at 1.81 to 2.06 Å, where Ge had 4 O at 1.72 to 1.78 Å, and lies 0.4 Å off the site, and one O atom has moved 1.3 Å off its site.", "Formation energy, not settled: 0.48 eV with the Fermi level in mid-gap (−3.14 eV at the valence-band top and −5.49 eV at the conduction-band bottom), under the conditions of growth that favour the defect most, with chemical potentials, counted from the elements at 0 K, of −4.44 eV for Cr and −3.30 eV for Ge, in equilibrium with O₂ gas at 1000 K and 1 bar, solid Cr₂O₃ from the Materials Project and solid LaBO₃ from the Materials Project. Where the energy is below zero, the defect would form until it had moved the Fermi level.", "At a charge of +1 the defect can capture an electron from the conduction-band bottom, which frees 3.77 eV. Its luminescence isn't settled, since its levels aren't, so these numbers are only for information. The atoms then move, by 2.3 amu^½ Å in mass-weighted distance, and give 1.08 eV to phonons, so the emission peaks at 2.69 eV. Of that relaxation, 0.40 eV is the correction for the cell's size, mostly for the ions' polarisation beyond it. The motion and its forces are only those within the cell. By the forces that set off that motion, the phonons' mean energy is 95 meV, and so the Huang–Rhys factor is 11. That makes the band 0.75 eV wide at half its height in the cold, and 0.77 eV at 300 K. The two states' parabolas cross 1.7 eV up, which is the classical barrier to capture without light. Any error in HSE06's gap passes into these energies.", "At a charge of −4 at least one starting structure didn't settle, or rearranged the whole cell, and is left out. Where Cr has a partly filled d or f shell, its levels are less sure, since r²SCAN misplaces such a shell. Much of the conduction-band bottom lies on La, whose 4f levels r²SCAN misplaces, so the defect's levels are less sure than usual.", "These further numbers aren't settled. Another state at a charge of −4 isn't counted, since the whole cell rearranged. If it is counted, then by r²SCAN's own states, at +2, +1, 0, −1, −2, −3 and −4, (−1/−4) lies 1.73 eV below the conduction-band bottom."]}, "run_times": {"this_property": ["Our DFT code, r²SCAN single point (24 atoms, 4×4×4 k-mesh): 19 s on 4 vCPUs (Intel Xeon 6975P-C).", "Our DFT code, HSE06 single point with band energies (24 atoms, 18 k-points, bands at 2 k-points): 72 s on 16 vCPUs (AMD EPYC).", "Our DFT code, r²SCAN single point with band energies (24 atoms, 80 k-points, bands at 4 k-points): 22 s on 4 vCPUs (AMD EPYC).", "Our DFT code, r²SCAN DFPT Γ-point phonons, permittivity and Born charges with their ground state (24 atoms, 4×4×4 k-mesh, further k-points of its own for the field's response): 65 s on 16 vCPUs (AMD EPYC).", "pydefect, finite-size charge corrections, 43 runs: 2 to 3 s each on 4 vCPUs, summing to 1.8 min.", "Its runs, timed or not, include those on the perfect crystal, and any on an element, but not those behind its hull of competing phases."]}}